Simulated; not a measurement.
{"formula": "LaV2Al20", "space_group": "Fd-3m", "property": "relaxed structure and ground state", "method": {"name": "PBEsol", "program": "dft", "in_general": "The crystal is relaxed with density functional theory in a plane-wave PAW code, using PBEsol, a GGA functional, with spin. DFT starts from a learned potential's guess (PET-MAD or PET-OMat) where that lies near the starting structure, and from the starting structure too where the guess goes far. A few collinear magnetic orders are tried wherever a moment survives, and the relaxation keeps the starting symmetry unless such an order lowers it. All this is at 0 K, for perfectly ordered crystals, without zero-point energy, spin–orbit coupling, a Hubbard U or long-range dispersion forces."}, "structure": {"origin_choice": 2, "cell": {"a": 14.486}, "sites": [["La", "8a", 0.125, 0.125, 0.125], ["V", "16d", 0.5, 0.5, 0.5], ["Al", "16c", 0, 0, 0], ["Al", "48f", 0.4872, 0.125, 0.125], ["Al", "96g", 0.0586, 0.0586, 0.3264]], "relaxed_in": "PBEsol", "starting_structure": "a measured one from the Crystallography Open Database", "before_relaxation": {"space_group": "Fd-3m", "origin_choice": 2, "cell": {"a": 14.623}, "sites": [["La", "8a", 0.125, 0.125, 0.125], ["V", "16d", 0.5, 0.5, 0.5], ["Al", "16c", 0, 0, 0], ["Al", "48f", 0.4871, 0.125, 0.125], ["Al", "96g", 0.0586, 0.0586, 0.3264]]}}, "values": {"volume_Å3_per_atom": 16.52, "density_g_per_cm3": 3.41, "formation_energy_eV_per_atom": -0.214, "band_gap_eV": 0.0, "magnetic_order": "none"}, "measured": ["Measured at 293 K: a = 14.623 Å (Kangas et al., Journal of Solid State Chemistry, 2012; COD 1562867). The relaxed volume is 2.8% smaller. In the measured cell, the relaxed fractional coordinates put every atom within 0.01 Å of its measured place."], "notes_on_the_results": {"notes": ["Relaxed LaV₂Al₂₀: space group Fd-3m, 46 atoms in the primitive cell, 16.52 Å³ per atom, 3.41 g/cm³", "Neighbours: La has 16 Al (4 at 3.14 and 12 at 3.22 Å). V has 12 Al (6 at 2.57 and 6 at 2.79 Å) [icosahedron]. Al1 has 12 Al at 3.10 Å and 2 La at 3.14 Å. Al2 has 2 V at 2.57 Å and 10 Al (2 at 2.70, 4 at 2.82 and 4 at 2.83 Å). Al3 has 10 Al at 2.70 to 3.10 Å, 1 V at 2.79 Å and 1 La at 3.22 Å.", "Formation energy: −0.214 eV per atom, from double hcp La (space group P6_3/mmc), bcc V (space group Im-3m) and fcc Al (space group Fm-3m).", "Magnetism: no moments. No lower state came from starting with parallel or opposed spins.", "Band gap (PBEsol): none, so it is a metal. The density of states at the Fermi level, averaged over about 0.1 eV, is 0.36 per eV per atom."]}, "run_times": {"this_calculation": ["The learned potential PET-OMat, first guess at the structure, which DFT may not use (46 atoms): 14 s on 4 vCPUs (AMD EPYC).", "PBEsol single point, 2 runs (46 atoms): 8 s (4×4×4 k-mesh, light settings) and 18 s (16 k-points, spin-polarised) on 4 vCPUs (AMD EPYC).", "PBEsol single point, 5 runs: from 6 s (46 atoms, 5×5×5 k-mesh) to 21 s (92 atoms, 32 k-points, spin-polarised, light settings) on 16 vCPUs, summing to 63 s.", "PBEsol relaxation (46 atoms, 4×4×4 k-mesh, 4 steps): 19 s on 16 vCPUs (Intel Xeon).", "PBEsol single point with band energies (46 atoms, 4×4×4 k-mesh, bands at 32 k-points): 14 s on 16 vCPUs (AMD EPYC).", "Together these used 28 vCPU-minutes."]}}